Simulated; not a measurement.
{"formula": "Ba3Sr4O7", "space_group": "Immm", "property": "electric field gradients and quadrupole couplings", "method": {"name": "r²SCAN", "program": "dft", "known_error": "In our tests on 74 crystals, 83 quadrupole couplings of various elements lay typically 10% from the measured ones, and within 25% four times in five, though small ones can be far off."}, "notes": ["The gradients are for atoms at rest. Vzz is the tensor's principal value of largest size. A coupling is the size of eQVzz/h, for the isotope's tabulated quadrupole moment Q (Stone, IAEA, INDC(NDS)-0833, 2021). A site's number counts its element's sites in the structure's order.", "The remaining notes are on the crystal's structure and ground state.", "The gap in r²SCAN is typically 20 to 30% too narrow, by our tests."], "caution": "Some of these results are doubtful; see the notes after them.", "values": {"sites": {"Ba1": {"Vzz_1e21_V_per_m2": 4.07, "asymmetry": 0.32, "isotope": "137Ba", "quadrupole_coupling_size_MHz": 23.2, "highest_NQR_line_MHz": 11.8}, "Ba2": {"Vzz_1e21_V_per_m2": 4.74, "asymmetry": 0.39, "isotope": "137Ba", "quadrupole_coupling_size_MHz": 27.1, "highest_NQR_line_MHz": 13.9}, "Sr1": {"Vzz_1e21_V_per_m2": -2.92, "asymmetry": 0.8, "isotope": "87Sr", "quadrupole_coupling_size_MHz": 21.5, "highest_NQR_line_MHz": 3.39}, "Sr2": {"Vzz_1e21_V_per_m2": 1.05, "asymmetry": 0.85, "isotope": "87Sr", "quadrupole_coupling_size_MHz": 7.76, "highest_NQR_line_MHz": 1.21}, "O1": {"Vzz_1e21_V_per_m2": -2.94, "asymmetry": 0.16, "Vzz_axis": "along b (towards a neighbouring Ba)", "isotope": "17O", "quadrupole_coupling_size_MHz": 1.82, "highest_NQR_line_MHz": 0.542}, "O2": {"Vzz_1e21_V_per_m2": 2.51, "asymmetry": 0.17, "Vzz_axis": "along b (towards a neighbouring Sr)", "isotope": "17O", "quadrupole_coupling_size_MHz": 1.55, "highest_NQR_line_MHz": 0.463}, "O3": {"Vzz_1e21_V_per_m2": 1.69, "asymmetry": 0.17, "Vzz_axis": "along b (towards a neighbouring Sr)", "isotope": "17O", "quadrupole_coupling_size_MHz": 1.05, "highest_NQR_line_MHz": 0.312}, "O4": {"Vzz_1e21_V_per_m2": -2.63, "asymmetry": 0.24, "Vzz_axis": "along b (towards a neighbouring Ba)", "isotope": "17O", "quadrupole_coupling_size_MHz": 1.63, "highest_NQR_line_MHz": 0.482}}}, "structure": {"cell": {"a": 3.763, "b": 5.337, "c": 26.465}, "sites": [["Ba", "2a", 0, 0, 0], ["Ba", "4i", 0, 0, 0.1451], ["Sr", "4i", 0, 0, 0.2852], ["Sr", "4i", 0, 0, 0.4282], ["O", "2d", 0.5, 0, 0.5], ["O", "4j", 0.5, 0, 0.0735], ["O", "4j", 0.5, 0, 0.2221], ["O", "4j", 0.5, 0, 0.3596]], "relaxed_in": "r²SCAN", "starting_structure": "a calculated one from the Materials Project"}, "ground_state": {"method": "r²SCAN", "program": "dft", "energy_above_hull_meV_per_atom": 36, "magnetic_order": "none"}, "notes_on_the_results": {"notes": ["By Löwdin's projections, O1's p orbital along the axis of Vzz holds 1.69 electrons, and the two across it 1.66 each on average; O2's p orbital along the axis of Vzz holds 1.65 electrons, and the two across it 1.67 each on average; O4's p orbital along the axis of Vzz holds 1.69 electrons, and the two across it 1.66 each on average. These counts move charge from anions to cations, so they compare only between sites with like neighbours, and to about 0.03 electron. In our tests an imbalance of under 0.2 electron followed the gradient poorly.", "Where the asymmetry is near 1, Vzz's sign and axis say little."]}, "run_times": {"this_property": ["r²SCAN single point with electric field gradients (14 atoms, 160 k-points): 13 s on 4 vCPUs (AMD EPYC).", "r²SCAN single point (14 atoms, 160 k-points): 19 s on 4 vCPUs (AMD EPYC).", "Together these used 2.1 vCPU-minutes."]}}